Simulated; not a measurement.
{"material": "amorphous Si₁O₁.₂₂N₀.₅₂ on monolayer MoS₂", "family": "amorphous insulators on monolayer channels", "design": {"channel": "MoS2", "host": "Si", "guest": null, "share": 0.3, "nitrogen": 0.3}, "what": "one periodic stack of amorphous Si₁O₁.₂₂N₀.₅₂ and monolayer MoS₂, with two interfaces", "formula": "Mo12H8N26O61S24Si48", "method": "A stack is periodic, with one perfect trigonal prismatic sheet of 12 formula units between the two faces of a film of the insulator. The film was melted and quenched alone by the learned potential PET-MAD, with every mass set to 25 u, and four hydrogens on each face, which extra anions balance (two H₂O in an oxide). Restraints kept it within 21 Å, the anions apart, and each hydrogen on an anion near its face. That potential, with D3's dispersion, laid the sheet on the film and set the stack's height. Then r²SCAN+rVV10 relaxed its atoms for up to about eight steps at Γ, and r²SCAN at one other k-point lined up the sheet and the film's middle by the potentials at their atoms. The insulator's edges are medians over 6 cells of the glass alone, which PET-MAD quenched and r²SCAN relaxed. They are from PBE0 with 1/ε∞ of exact exchange, in one snapshot of PET-MAD's zero-point and 300 K vibrations. The sheet is cut from the 2H crystal, as r²SCAN+rVV10 relaxes that. Its edges are the free sheet's in HSE06, each moved as spin–orbit coupling moves r²SCAN's. The code is our DFT code, but for the crystal, the spin–orbit shifts and the glass's ε∞, which are VASP's.", "check_against_measurements": {"summary": "This method failed its check, against 20 barriers for holes by photoemission on MoS₂ and WS₂ of one or more layers. A change of insulator was 1.31 eV off (root mean square), where 0.5 was allowed and predicting no change gives 1.28. The values were 1.0 eV off, and the worst, one each of TiO₂ and ZnO, 2.5 eV. Three changes of channel on silica were 0.95 eV off, against 0.57. Six conduction edges by internal photoemission were from 0.4 eV too low to 1.4 eV too high. These figures are from before hydrogen was tethered to the anions in the melt. The channel's gap, which the barrier for electrons subtracts, is unchecked, as are the density, the permittivity and the bonds.", "properties": {}}, "caveats": ["The barriers rest on the dipoles of the film's faces, which the potential and the assumed amount of hydrogen set, and the standard errors leave that out. The potential feels no long-range field, and nothing keeps a film unpolarised. So a stack's barriers are for the film's middle, between faces whose own can differ by 2 eV. An insulator that is grown on a sheet may meet it quite differently, and its screening of the sheet's gap isn't included.", "A stack has a gap if r²SCAN gives it over 0.3 eV at its one k-point. The others are averaged in, and the mean is unsound if they are the majority.", "By our own rule, a cell is partly crystallised if its cations' strongest Bragg peak is over half a perfect crystal's. Glassy ones have 0.15 to 0.4 of it, and some lie between.", "The hybrid's gaps of these glasses can miss those of real films by about 2 eV either way. Silica's is 9.9 eV against a measured 8.9 (Afanas'ev and Stesmans, 2000).", "The quick quench leaves defects in some films, such as molecules of water, or silicon with under four anions."], "against_photoemission": "This very pair wasn't compared. In the check's SiO₂ on monolayer MoS₂, the insulator's conduction edge over the channel's valence edge is 1.41 eV above one group's measured value. In the check's SiO₂ on multilayer MoS₂, the insulator's conduction edge over the channel's valence edge is 0.97 eV above one group's measured value. Nitrogen moves the valence edge, and this design may miss by another amount.", "this_stack": {"electron_barrier_ev": 2.258, "hole_barrier_ev": 2.229, "r2scan_gap_at_one_k_point_ev": 1.289}, "mean_of_all_stacks": {"electron_barrier_ev": 2.7, "hole_barrier_ev": 1.786, "percent_with_a_gap": 62.5}, "partly_crystallised": false, "strongest_bragg_peak_of_the_cations": 0.209, "closest_pair_across_without_hydrogen": {"atoms": "S–O", "angstrom": 2.91}, "hydrogens_on_no_anion": 0, "oxygens_with_two_or_more_hydrogens": 0, "silicons_with_under_four_anions": 4, "quench_ps": 14.1, "structure_from_learned_potential": {"lattice_angstrom": [[11.0, 0.0, 0.0], [-5.5, 9.526, 0.0], [0.0, 0.0, 27.169]], "sites_fractional": [["Mo", 0.152, 0.656, 0.051], ["S", 0.8185, 0.3217, 0.9938], ["S", 0.8181, 0.3229, 0.1083], ["Mo", 0.3186, 0.9885, 0.0509], ["S", 0.9858, 0.6554, 0.9937], ["S", 0.9851, 0.6558, 0.108], ["Mo", 0.151, 0.1545, 0.0515], ["S", 0.8192, 0.8226, 0.9943], ["S", 0.8187, 0.8214, 0.1084], ["Mo", 0.3184, 0.4896, 0.0512], ["S", 0.9828, 0.1535, 0.9949], ["S", 0.9837, 0.1556, 0.1083], ["Mo", 0.4852, 0.8224, 0.0511], ["S", 0.1517, 0.4894, 0.994], ["S", 0.1518, 0.4899, 0.1085], ["Mo", 0.4859, 0.3221, 0.051], ["S", 0.152, 0.9892, 0.9938], ["S", 0.1516, 0.9875, 0.108], ["Mo", 0.652, 0.6557, 0.0509], ["S", 0.3177, 0.3219, 0.9946], ["S", 0.3198, 0.3234, 0.1081], ["Mo", 0.8169, 0.9874, 0.0517], ["S", 0.4845, 0.6551, 0.9941], ["S", 0.4859, 0.6564, 0.1084], ["Mo", 0.6514, 0.1555, 0.0514], ["S", 0.3188, 0.822, 0.9938], ["S", 0.3186, 0.8228, 0.1082], ["Mo", 0.8186, 0.489, 0.0508], ["S", 0.4855, 0.1554, 0.9939], ["S", 0.4844, 0.1553, 0.1084], ["Mo", 0.9853, 0.8217, 0.0509], ["S", 0.652, 0.4892, 0.9936], ["S", 0.6524, 0.4896, 0.1081], ["Mo", 0.9848, 0.3226, 0.0511], ["S", 0.652, 0.9899, 0.9945], ["S", 0.6507, 0.989, 0.1087], ["Si", 0.6052, 0.3228, 0.6571], ["N", 0.134, 0.8775, 0.3462], ["O", 0.5725, 0.4728, 0.5554], ["O", 0.3723, 0.0528, 0.726], ["O", 0.1852, 0.6359, 0.4329], ["O", 0.3479, 0.2941, 0.88], ["Si", 0.2661, 0.8687, 0.3251], ["Si", 0.486, 0.7863, 0.3796], ["O", 0.6139, 0.3375, 0.2524], ["N", 0.2736, 0.9191, 0.4594], ["N", 0.5919, 0.5753, 0.8443], ["O", 0.2168, 0.8055, 0.6873], ["O", 0.6962, 0.8477, 0.2624], ["O", 0.5058, 0.0885, 0.5189], ["O", 0.3131, 0.0209, 0.6287], ["Si", 0.068, 0.054, 0.7352], ["Si", 0.025, 0.9064, 0.8391], ["O", 0.3841, 0.446, 0.7119], ["Si", 0.8415, 0.912, 0.6664], ["N", 0.6253, 0.2702, 0.7161], ["Si", 0.9239, 0.4036, 0.553], ["Si", 0.3447, 0.3902, 0.6558], ["O", 0.1666, 0.2182, 0.7489], ["O", 0.0621, 0.0158, 0.2804], ["O", 0.021, 0.9273, 0.436], ["O", 0.8552, 0.7842, 0.8346], ["Si", 0.4908, 0.2819, 0.2947], ["N", 0.0794, 0.9295, 0.5328], ["N", 0.3762, 0.5135, 0.6096], ["Si", 0.6107, 0.1955, 0.3764], ["N", 0.804, 0.718, 0.5315], ["O", 0.0344, 0.4954, 0.511], ["O", 0.6532, 0.6496, 0.6224], ["O", 0.273, 0.3974, 0.3801], ["O", 0.8648, 0.1305, 0.6209], ["O", 0.7778, 0.9545, 0.5295], ["O", 0.1192, 0.1233, 0.3703], ["Si", 0.0439, 0.9571, 0.3366], ["O", 0.5162, 0.165, 0.3277], ["Si", 0.9055, 0.2544, 0.3974], ["N", 0.0336, 0.689, 0.7864], ["O", 0.1435, 0.5868, 0.8567], ["Si", 0.4323, 0.0821, 0.4655], ["N", 0.6358, 0.8181, 0.8937], ["O", 0.1709, 0.5415, 0.7647], ["Si", 0.9408, 0.8247, 0.5713], ["O", 0.1835, 0.2833, 0.2884], ["Si", 0.203, 0.4807, 0.6231], ["Si", 0.6276, 0.1474, 0.5604], ["O", 0.4524, 0.7947, 0.4389], ["Si", 0.2558, 0.9675, 0.6843], ["Si", 0.032, 0.5521, 0.4566], ["N", 0.4838, 0.4061, 0.3249], ["O", 0.8301, 0.7695, 0.6907], ["O", 0.0835, 0.056, 0.8713], ["Si", 0.3103, 0.3581, 0.7623], ["N", 0.1783, 0.1832, 0.474], ["O", 0.5529, 0.0082, 0.7743], ["Si", 0.5791, 0.7311, 0.8402], ["Si", 0.0442, 0.661, 0.847], ["Si", 0.0316, 0.2433, 0.6119], ["O", 0.9109, 0.9214, 0.6114], ["Si", 0.732, 0.5356, 0.5315], ["Si", 0.1765, 0.2191, 0.8863], ["N", 0.034, 0.1653, 0.5583], ["O", 0.7033, 0.4705, 0.4775], ["O", 0.7359, 0.5286, 0.7744], ["N", 0.571, 0.2296, 0.6025], ["O", 0.8228, 0.4745, 0.5599], ["Si", 0.5087, 0.8401, 0.7763], ["O", 0.9065, 0.4476, 0.73], ["Si", 0.5737, 0.386, 0.4394], ["O", 0.9419, 0.4011, 0.427], ["O", 0.2956, 0.1899, 0.5632], ["N", 0.9068, 0.1044, 0.4243], ["Si", 0.7909, 0.9327, 0.4043], ["O", 0.1325, 0.0008, 0.6921], ["Si", 0.0646, 0.0964, 0.4324], ["Si", 0.307, 0.799, 0.4272], ["O", 0.6139, 0.0064, 0.5855], ["O", 0.5258, 0.0787, 0.4197], ["O", 0.926, 0.7049, 0.6121], ["Si", 0.3203, 0.7415, 0.6796], ["N", 0.3506, 0.8204, 0.3645], ["Si", 0.7528, 0.4412, 0.7302], ["O", 0.2102, 0.5813, 0.6672], ["N", 0.7293, 0.4891, 0.6712], ["N", 0.8018, 0.2261, 0.5423], ["O", 0.7232, 0.8177, 0.4495], ["Si", 0.5351, 0.588, 0.5791], ["Si", 0.7882, 0.6517, 0.6483], ["O", 0.4491, 0.2372, 0.462], ["Si", 0.5357, 0.0935, 0.7282], ["O", 0.43, 0.2986, 0.6479], ["Si", 0.4433, 0.481, 0.3681], ["N", 0.8643, 0.5543, 0.8625], ["O", 0.0171, 0.2976, 0.3529], ["N", 0.1696, 0.3151, 0.6497], ["O", 0.4289, 0.3303, 0.7888], ["N", 0.1086, 0.8301, 0.8681], ["N", 0.4179, 0.7257, 0.8243], ["Si", 0.4331, 0.4195, 0.8384], ["Si", 0.0935, 0.8625, 0.4736], ["O", 0.6503, 0.3484, 0.3967], ["N", 0.3119, 0.871, 0.2664], ["O", 0.4225, 0.8022, 0.6325], ["N", 0.8696, 0.8933, 0.3533], ["Si", 0.7342, 0.8731, 0.3167], ["O", 0.3413, 0.1705, 0.266], ["O", 0.5713, 0.0365, 0.6789], ["O", 0.1096, 0.3022, 0.9055], ["Si", 0.5801, 0.9346, 0.639], ["Si", 0.1463, 0.1203, 0.5298], ["Si", 0.0417, 0.5678, 0.7576], ["O", 0.1665, 0.1682, 0.1998], ["Si", 0.7664, 0.6097, 0.8288], ["N", 0.2994, 0.4453, 0.8143], ["Si", 0.192, 0.16, 0.2578], ["Si", 0.3918, 0.1713, 0.6019], ["O", 0.5163, 0.4873, 0.4223], ["O", 0.7571, 0.1976, 0.3703], ["O", 0.9276, 0.0328, 0.7076], ["O", 0.5572, 0.7015, 0.5361], ["Si", 0.2566, 0.5766, 0.819], ["N", 0.6549, 0.9064, 0.3654], ["O", 0.0572, 0.9676, 0.7836], ["O", 0.4705, 0.6413, 0.3596], ["N", 0.0406, 0.4052, 0.5971], ["Si", 0.7113, 0.7957, 0.5086], ["O", 0.6848, 0.8863, 0.6596], ["Si", 0.854, 0.1009, 0.558], ["O", 0.4196, 0.7695, 0.7266], ["O", 0.005, 0.6885, 0.4663], ["O", 0.6478, 0.8268, 0.7884], ["Si", 0.1542, 0.2842, 0.3458], ["H", 0.6591, 0.4375, 0.2489], ["H", 0.0732, 0.1429, 0.1894], ["H", 0.2903, 0.926, 0.2416], ["H", 0.4027, 0.8733, 0.2583], ["H", 0.8361, 0.5214, 0.8976], ["H", 0.7195, 0.8251, 0.9113], ["H", 0.6208, 0.8989, 0.902], ["H", 0.1502, 0.8665, 0.9017]]}, "structure_after_r2scan": {"lattice_angstrom": [[11.0, 0.0, 0.0], [-5.5, 9.526, 0.0], [0.0, 0.0, 27.169]], "sites_fractional": [["Mo", 0.1289, 0.6288, 0.0519], ["S", 0.7956, 0.2956, 0.9941], ["S", 0.7958, 0.2965, 0.1092], ["Mo", 0.296, 0.9625, 0.0518], ["S", 0.963, 0.6293, 0.9942], ["S", 0.9619, 0.6285, 0.1093], ["Mo", 0.1282, 0.1284, 0.0519], ["S", 0.7967, 0.796, 0.9946], ["S", 0.7946, 0.7941, 0.1092], ["Mo", 0.2948, 0.4624, 0.0506], ["S", 0.9606, 0.1278, 0.9946], ["S", 0.9616, 0.1291, 0.1092], ["Mo", 0.462, 0.7953, 0.0515], ["S", 0.1276, 0.4631, 0.9939], ["S", 0.1297, 0.4621, 0.109], ["Mo", 0.4624, 0.2954, 0.0509], ["S", 0.1291, 0.9621, 0.9945], ["S", 0.129, 0.962, 0.1093], ["Mo", 0.6282, 0.6284, 0.0511], ["S", 0.2933, 0.2929, 0.9939], ["S", 0.2973, 0.2975, 0.1079], ["Mo", 0.7949, 0.9618, 0.0522], ["S", 0.4618, 0.6291, 0.9935], ["S", 0.4614, 0.6279, 0.1086], ["Mo", 0.6289, 0.1295, 0.0519], ["S", 0.2952, 0.7955, 0.9941], ["S", 0.296, 0.7957, 0.1092], ["Mo", 0.7955, 0.4624, 0.0514], ["S", 0.4624, 0.1281, 0.9939], ["S", 0.4622, 0.13, 0.1092], ["Mo", 0.9625, 0.7954, 0.0519], ["S", 0.6292, 0.4624, 0.9934], ["S", 0.6282, 0.462, 0.1086], ["Mo", 0.9623, 0.2961, 0.0516], ["S", 0.6291, 0.9636, 0.9949], ["S", 0.6279, 0.9619, 0.1094], ["Si", 0.6117, 0.3296, 0.657], ["N", 0.1426, 0.8879, 0.3484], ["O", 0.579, 0.479, 0.5562], ["O", 0.3797, 0.0613, 0.7263], ["O", 0.1889, 0.6436, 0.4322], ["O", 0.3573, 0.3061, 0.8813], ["Si", 0.2679, 0.8714, 0.325], ["Si", 0.4909, 0.7923, 0.3792], ["O", 0.616, 0.3406, 0.2517], ["N", 0.2792, 0.9261, 0.4591], ["N", 0.5997, 0.5832, 0.8438], ["O", 0.2252, 0.8129, 0.6876], ["O", 0.7064, 0.8571, 0.2624], ["O", 0.5109, 0.0957, 0.5185], ["O", 0.318, 0.0278, 0.6292], ["Si", 0.074, 0.0613, 0.736], ["Si", 0.0328, 0.9156, 0.8408], ["O", 0.3911, 0.4535, 0.7118], ["Si", 0.8477, 0.9194, 0.6668], ["N", 0.633, 0.278, 0.7162], ["Si", 0.9302, 0.4113, 0.5526], ["Si", 0.3503, 0.3968, 0.6559], ["O", 0.1743, 0.2265, 0.7477], ["O", 0.067, 0.0206, 0.2815], ["O", 0.0255, 0.9346, 0.4365], ["O", 0.8637, 0.7917, 0.8352], ["Si", 0.4945, 0.2873, 0.2945], ["N", 0.0845, 0.9362, 0.5327], ["N", 0.3822, 0.5191, 0.6096], ["Si", 0.6167, 0.2025, 0.376], ["N", 0.8092, 0.7248, 0.5316], ["O", 0.0401, 0.5045, 0.5107], ["O", 0.6581, 0.6579, 0.6224], ["O", 0.2797, 0.4049, 0.3805], ["O", 0.871, 0.1386, 0.6207], ["O", 0.7814, 0.9598, 0.5301], ["O", 0.1258, 0.1312, 0.371], ["Si", 0.0506, 0.9649, 0.3379], ["O", 0.5209, 0.1714, 0.3277], ["Si", 0.9108, 0.2613, 0.3977], ["N", 0.0424, 0.6967, 0.7858], ["O", 0.1521, 0.5954, 0.8562], ["Si", 0.4377, 0.0893, 0.4647], ["N", 0.6448, 0.8275, 0.8922], ["O", 0.1788, 0.5497, 0.764], ["Si", 0.9462, 0.832, 0.5714], ["O", 0.1872, 0.2887, 0.2886], ["Si", 0.2092, 0.4875, 0.6226], ["Si", 0.6336, 0.1552, 0.5596], ["O", 0.457, 0.8011, 0.4386], ["Si", 0.2627, 0.9746, 0.685], ["Si", 0.0361, 0.5597, 0.4561], ["N", 0.4886, 0.412, 0.3247], ["O", 0.8344, 0.7759, 0.6909], ["O", 0.0953, 0.0636, 0.8741], ["Si", 0.3176, 0.3657, 0.7622], ["N", 0.1864, 0.1901, 0.474], ["O", 0.5613, 0.0151, 0.7737], ["Si", 0.5881, 0.7394, 0.8391], ["Si", 0.0513, 0.6674, 0.8463], ["Si", 0.0376, 0.2499, 0.6115], ["O", 0.9175, 0.9291, 0.6119], ["Si", 0.7377, 0.5425, 0.5316], ["Si", 0.1857, 0.2274, 0.8892], ["N", 0.0388, 0.1706, 0.558], ["O", 0.708, 0.4765, 0.4777], ["O", 0.7443, 0.537, 0.774], ["N", 0.5763, 0.2362, 0.6023], ["O", 0.8281, 0.4812, 0.5602], ["Si", 0.5168, 0.8472, 0.7755], ["O", 0.9148, 0.4572, 0.7283], ["Si", 0.5798, 0.3933, 0.4388], ["O", 0.9457, 0.4082, 0.4269], ["O", 0.3003, 0.196, 0.5638], ["N", 0.9119, 0.1115, 0.4249], ["Si", 0.7955, 0.9401, 0.4044], ["O", 0.1374, 0.0044, 0.6937], ["Si", 0.0695, 0.1034, 0.433], ["Si", 0.312, 0.8058, 0.4265], ["O", 0.6207, 0.0145, 0.5851], ["O", 0.5326, 0.086, 0.4195], ["O", 0.9312, 0.7121, 0.6121], ["Si", 0.3283, 0.7488, 0.6789], ["N", 0.3557, 0.8257, 0.3638], ["Si", 0.7601, 0.4492, 0.7297], ["O", 0.2169, 0.589, 0.6665], ["N", 0.7344, 0.4965, 0.6709], ["N", 0.808, 0.2336, 0.5419], ["O", 0.7281, 0.8247, 0.4494], ["Si", 0.5404, 0.5944, 0.5789], ["Si", 0.7928, 0.6593, 0.6481], ["O", 0.4546, 0.2445, 0.4613], ["Si", 0.5432, 0.1013, 0.7281], ["O", 0.4352, 0.3042, 0.6483], ["Si", 0.4495, 0.4879, 0.3678], ["N", 0.8711, 0.5599, 0.8617], ["O", 0.0241, 0.3054, 0.3538], ["N", 0.1753, 0.322, 0.6494], ["O", 0.4348, 0.3362, 0.7892], ["N", 0.1142, 0.8356, 0.8682], ["N", 0.4265, 0.7338, 0.8234], ["Si", 0.4399, 0.4274, 0.8384], ["Si", 0.0992, 0.8699, 0.4735], ["O", 0.6574, 0.3554, 0.3966], ["N", 0.3058, 0.868, 0.2659], ["O", 0.4296, 0.8095, 0.6318], ["N", 0.8765, 0.9023, 0.3539], ["Si", 0.7418, 0.8815, 0.3167], ["O", 0.3446, 0.1763, 0.2659], ["O", 0.5754, 0.0447, 0.678], ["O", 0.1142, 0.309, 0.9051], ["Si", 0.5867, 0.9428, 0.6386], ["Si", 0.1515, 0.1264, 0.5298], ["Si", 0.0498, 0.5761, 0.7564], ["O", 0.162, 0.1682, 0.2006], ["Si", 0.7742, 0.6175, 0.8286], ["N", 0.3081, 0.4546, 0.8137], ["Si", 0.1948, 0.1647, 0.2582], ["Si", 0.3973, 0.1774, 0.6019], ["O", 0.5235, 0.4954, 0.4218], ["O", 0.7631, 0.2043, 0.3698], ["O", 0.9339, 0.0398, 0.7081], ["O", 0.5617, 0.7062, 0.5354], ["Si", 0.2646, 0.585, 0.8185], ["N", 0.66, 0.913, 0.3651], ["O", 0.0629, 0.9793, 0.7856], ["O", 0.4769, 0.6483, 0.359], ["N", 0.0474, 0.4122, 0.5963], ["Si", 0.7161, 0.8017, 0.5084], ["O", 0.6916, 0.8958, 0.6599], ["Si", 0.8588, 0.1073, 0.5577], ["O", 0.4284, 0.7766, 0.7256], ["O", 0.0097, 0.6961, 0.4662], ["O", 0.656, 0.8334, 0.787], ["Si", 0.1611, 0.292, 0.3462], ["H", 0.6612, 0.4402, 0.2467], ["H", 0.0655, 0.1362, 0.1923], ["H", 0.2786, 0.9159, 0.2401], ["H", 0.3896, 0.8594, 0.2557], ["H", 0.8444, 0.5297, 0.8972], ["H", 0.7245, 0.8309, 0.9117], ["H", 0.6295, 0.9082, 0.9004], ["H", 0.1707, 0.8777, 0.8991]]}, "definitions": "The barrier for holes is the channel's valence edge less the insulator's, and that for electrons is the insulator's conduction edge less the channel's. By our own rule, the glass's valence edge passes over one filled level for every 20 anions, which in oxides usually puts it 0.2 to 0.7 eV under the highest, and with nitrogen can put it further. Its conduction edge passes over up to as many empty levels that are spread over fewer than ten atoms.", "run_times": ["r²SCAN and HSE06 on the channel in our DFT code, 2 runs (3 to 12 atoms): 8 to 30 s each on 16 vCPUs (AMD EPYC, Intel Xeon).", "melt, quench and vibrations of the glass with PET-MAD, 6 runs (118 atoms): 2,823 to 2,901 s each on 4 vCPUs (AMD EPYC).", "r²SCAN relaxation of the glass in our DFT code, 6 runs (118 atoms): 81 to 374 s each on 16 vCPUs (AMD EPYC, Intel Xeon).", "levels of the glass in our DFT code, once with HSE06 and twice with dielectric-dependent PBE0, 6 runs (118 atoms): 159 to 203 s each on 16 vCPUs (AMD EPYC).", "melt and quench of the film with PET-MAD, 16 runs (143 atoms): 2,606 to 3,207 s each on 4 vCPUs (AMD EPYC).", "relaxation of the sheet on the film with PET-MAD and D3, 16 runs (179 atoms): 239 to 822 s each on 4 vCPUs (AMD EPYC, Intel Xeon).", "r²SCAN+rVV10 relaxation of the stack in our DFT code, 16 runs (179 atoms): 53 to 170 s each on 16 vCPUs (AMD EPYC, Intel Xeon)."]}